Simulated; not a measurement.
{"formula": "ZnS", "space_group": "P6_3mc", "property": "point defect", "of": {"defect": "Zn vacancy", "site": ["Zn", "2b", "1/3", "2/3", 0.1249]}, "method": {"name": "HSE06 supercell at one k-point, with the atoms held where r²SCAN left them after a search in PBEsol, and corrected for its size", "program": "VASP 6.6.1, with our DFT code for the band gap and the permittivities, and pydefect 0.10.1 for the correction", "known_error": "This sort of defect wasn't checked systematically, but donors' levels deeper than 0.1 eV were 0.3 eV from measured ones on average, and anion vacancies' 0.5 eV; it binds localised holes less deeply than our study in r²SCAN, by up to 2 eV in the widest gaps."}, "notes": ["VASP then ran HSE06 on six of the defect's structures and on the perfect cell, with the atoms held. Those are the states that were stable in r²SCAN or might become so, and the hybrid hasn't tested any other charge. The valence-band top is the perfect cell's highest level, moved by r²SCAN's step from its k-point to the true top, and the gap of 3.4 eV is HSE06's by our DFT code.", "At a charge of 0 or above, the vacancy's holes can bond the anions around it in many ways. So further starting structures brought those anions together, or moved one towards the empty site. The most promising new structures, if any, were also relaxed in r²SCAN, and count where it finds them clearly lower. A still lower one isn't ruled out.", "Only the nearest neighbours are listed, so longer bonds may be left out.", "The remaining notes are on the crystal's structure and ground state.", "The gap in r²SCAN is typically 20 to 30% too narrow, by our tests."], "caution": "Some of these results are doubtful; see the notes after them.", "values": {"host_band_gap_eV": 3.39, "stable_charges": [2, 0, -1, -2], "transition_levels": [{"charges": "+2/0", "above_valence_band_eV": 0.6, "below_conduction_band_eV": 2.79}, {"charges": "0/-1", "above_valence_band_eV": 1.0, "below_conduction_band_eV": 2.38}, {"charges": "-1/-2", "above_valence_band_eV": 1.07, "below_conduction_band_eV": 2.32}]}, "structure": {"cell": {"a": 3.81, "c": 24.913}, "sites": [["Zn", "2a", 0, 0, 0], ["Zn", "2b", "1/3", "2/3", 0.1249], ["Zn", "2b", "1/3", "2/3", 0.3751], ["Zn", "2b", "1/3", "2/3", 0.75], ["S", "2a", 0, 0, 0.0937], ["S", "2b", "1/3", "2/3", 0.2186], ["S", "2b", "1/3", "2/3", 0.4688], ["S", "2b", "1/3", "2/3", 0.8438]], "relaxed_in": "r²SCAN", "starting_structure": "a measured one from the Crystallography Open Database"}, "ground_state": {"method": "r²SCAN", "program": "our DFT code", "energy_above_hull_meV_per_atom": 0, "magnetic_order": "none"}, "notes_on_the_results": {"notes": ["Charges from +2 to −2 were calculated, in a supercell of 112 atoms whose images lie 10.1 Å apart. There, at one mean-value k-point, away from Γ, VASP relaxed 28 defect structures with PBEsol, and then, with r²SCAN, the best at each charge that the defect held. A relaxation stops, often at its first step in the second functional, once it is predicted to gain under 4 meV more in the first or 8 meV in the second, and that gain is counted. One that runs out of steps may have up to 50 meV left. The size correction (after Kumagai and Oba) uses a static permittivity of 8.5 to 8.6 by axis. Of three sites it is on the one that is lowest at a charge of −2, by 0.05 and 0.05 eV in PBEsol. Its other charges were started only there, and on another site its levels may differ. Of the four sites that Zn has, only three were calculated.", "A hybrid can put a charge's structures and spins in another order than r²SCAN does, and tends to favour bonds between anions. So any other one that r²SCAN had relaxed was to be repeated too, if by r²SCAN's differences of energy it would come within 0.2 eV of being stable in HSE06, or within 0.8 eV where it has more such bonds than r²SCAN's choice. That added one run, at a charge of +2, but that changes none of the stable states.", "As the Fermi level rises through the gap, the defect's charge goes from +2 to 0, then −1, then −2. (+2/0) lies 0.60 eV above the valence-band top and 2.79 eV below the conduction-band bottom. It takes more than one electron at once (negative U), and there the charge +1 lies 0.46 eV higher. (0/−1) lies 1.00 eV above the valence-band top and 2.38 eV below the conduction-band bottom. (−1/−2) lies 1.07 eV above the valence-band top and 2.32 eV below the conduction-band bottom.", "Counting from the valence-band top, the study from r²SCAN's energies, in the same gap, has (+2/−1) unsettled at 0.53 eV; (−1/−2) at 1.32 eV. That study's energy at a charge of −1 isn't plain r²SCAN's, whose self-interaction tends to spread a carrier. The trapped hole's energy is taken from its orbital, as calculated in the same structure without that carrier.", "At a charge of −2, its 4 nearest S (at first 2.33 Å away) move about 0.05 Å inwards. At a charge of −1, with one unpaired electron and 56% of the atoms' spin on one S, its 4 nearest S (at first 2.33 Å away) move by up to 0.1 Å outwards and 0.1 Å inwards. At a charge of 0, its 4 nearest S (at first 2.33 Å away) move by up to 0.6 Å inwards, and two S have formed a bond of 2.12 Å. At a charge of +2, one S atom nearby moves 2.1 Å, into the empty site, and then has 2 S at 2.10 Å.", "With self-interaction taken out, the study in r²SCAN traps a hole 1.32 eV from the valence-band top, at a charge of −1. Methods can differ by half an eV or more on such a carrier, even on one structure.", "The charge −1 is stable by only 0.04 eV, which is within this method's error, so it may not be stable at all. HSE06 often makes so wide a gap too narrow, by a few tenths of an eV or, in the widest, by over 2 eV, so levels may lie further from one edge or both than is given, and one just inside the true gap may be missed.", "Another form of this crystal is 1 meV per atom lower, so this one may be unstable to a distortion that this supercell can't hold."]}, "run_times": {"this_property": ["Our DFT code, r²SCAN single point (16 atoms, 36 k-points): 8 s on 4 vCPUs (Intel Xeon 6975P-C).", "Our DFT code, HSE06 single point (16 atoms, 36 k-points): 28 s on 16 vCPUs (AMD EPYC).", "Our DFT code, r²SCAN single point with band energies (16 atoms, 128 k-points, bands at 4 k-points): 19 s on 4 vCPUs (Intel Xeon 6975P-C).", "Our DFT code, r²SCAN DFPT Γ-point phonons, permittivity and Born charges with their ground state (16 atoms, 98 k-points, further k-points of its own for the field's response): 97 s on 16 vCPUs (AMD EPYC).", "pydefect, finite-size charge corrections, 36 runs: 2 to 11 s each on 4 vCPUs, summing to 2.0 min.", "Its runs, timed or not, include those on the perfect crystal, and the semilocal search for the defect's structures."]}}